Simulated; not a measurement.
{"formula": "Sr2TiMoO6", "space_group": "C2/m", "property": "surface energy and band edges", "of": {"face": "(1 1 0)", "terminations": ["Ti, with O at 0.98 Å beneath it as cut", "O, with SrO at 0.16 Å beneath it as cut"]}, "method": {"name": "r²SCAN+U (U = 1.4 eV on Ti and 2.7 eV on Mo) on a slab", "program": "dft", "known_error": "Magnets with a gap are untested, and on ten faces of other crystals ionisation energies were on average 0.8 eV too low in r²SCAN and 0.4 eV off in HSE06, and up to 1.7 and 1.1 too low. No slab in those tests had a U."}, "notes": ["The slab was started in the crystal's magnetic order, and no other was tried at the face.", "The band edges are the crystal's own, and leave out the face's states in the gap, which either side may hold.", "The moments are sizes, for each element's outermost atoms, however deep those lie. Each is within a sphere whose radius is about 0.4 of its atom's shortest bond, so a change in that bond at the face changes the value by that alone.", "The cut breaks 22.1 Sr–O (2.63 to 2.98 Å) and 11.1 Ti–O (1.95 to 1.97 Å) bonds per nm², for the two new faces together.", "The slab's two sides differ, so its energy and stress are their means, and any pair of numbers is in the order of the terminations.", "The slab is bare and stoichiometric. A learned potential (PET-OMat) chose its cut and starting positions, from which r²SCAN+U relaxed it, with its middle held. A reconstruction may have been missed.", "The remaining notes are on the crystal's structure and ground state.", "The crystal's structure is within 0.1 Å of space group I4/m.", "The gap in r²SCAN+U may be too narrow, but a U on Mo or W can also open a gap in a crystal that is really a metal.", "r²SCAN+U can choose the wrong magnetic order, or give one to a crystal that really has none.", "With a U, an order of the d orbitals can distort a crystal far more than it really does."], "caution": "Some of these results are doubtful; see the notes after them.", "values": {"mean_surface_energy_J_per_m2": 1.48, "ionisation_energy_eV": [4.42, 3.65], "electron_affinity_eV": [3.91, 3.14], "filled_surface_states_above_valence_top_eV": 0.42, "mean_tensile_surface_stress_averaged_over_directions_N_per_m": -1.6, "outer_atoms_move_out_from_slab_middle_A": [{"Ti": -0.21}, {"O": -0.27}], "moment_within_spheres_of_topmost_atoms_μB": [{"Mo": 1.62}, {"Mo": 0.0}], "their_moment_within_spheres_in_the_crystal_μB": [{"Mo": 1.02}, {"Mo": 1.02}]}, "structure": {"cell": {"a": 7.855, "b": 7.92, "c": 5.582, "beta": 134.39}, "sites": [["Sr", "4g", 0, 0.2508, 0], ["Ti", "2c", 0, 0, 0.5], ["Mo", "2d", 0, 0.5, 0.5], ["O", "4h", 0, 0.2482, 0.5], ["O", "4i", 0.2149, 0, 0.4334], ["O", "4i", 0.2739, 0, 0.9834]], "relaxed_in": "r²SCAN+U (U = 1.4 eV on Ti and 2.7 eV on Mo)", "starting_structure": "a calculated one from the Materials Project", "slab": {"atoms": 100, "thickness_A": 22.9, "surface_cell": {"a": 5.58, "b": 9.72, "gamma": 89.5}}}, "ground_state": {"method": "r²SCAN+U", "program": "dft", "energy_above_hull_meV_per_atom": 8, "magnetic_order": "antiferromagnetic"}, "notes_on_the_results": {"notes": ["A calculation of the band edges in HSE06 failed, since the slab's spins changed in one of its runs.", "In the slab's middle, the orbitals that have a U started from the crystal's own filling. Near its faces they went on from a thinner slab's, which had started from that too. The free atoms were slightly shaken. Some or all of the outer Mo and Ti ions ended in another filling than the crystal's. The outer ions' other fillings weren't searched, and one may lie lower.", "The remaining notes are on the crystal's structure and ground state.", "The crystal's relaxation began in space group I4/m with 10 atoms in the primitive cell, and didn't keep that symmetry."]}, "run_times": {"this_property": ["The learned potential PET-OMat, first guess at the structure, which DFT may not use (20 atoms): 9 s on 4 vCPUs (AMD EPYC).", "The learned potential PET-OMat, screening and relaxations of candidate slabs, 4 runs: from 65 s (at most 96 atoms, 1 face) to 13 min (at most 200 atoms, 3 faces) on 16 vCPUs, summing to 19 min.", "r²SCAN+U relaxation in a fixed cell, 10 runs (spin-polarised): from 2.5 min (20 atoms, 144 k-points, 9 steps) to 8.7 min (80 atoms, 6 k-points, cell with vacuum, 8 steps) on 16 vCPUs (AMD EPYC), summing to 52 min.", "r²SCAN+U single point, 16 runs (spin-polarised): from 16 s (20 atoms, 144 k-points) to 26 min (100 atoms, 18 k-points, cell with vacuum) on 16 vCPUs, summing to 63 min.", "r²SCAN+U single point (100 atoms, 60 k-points, spin-polarised, cell with vacuum): 19 min on 32 vCPUs (AMD EPYC).", "r²SCAN+U single point with band energies, 4 runs (spin-polarised): from 12 s (20 atoms, 72 k-points, bands at 1 k-point) to 10 min (100 atoms, 18 k-points, bands at 22 k-points, cell with vacuum) on 16 vCPUs (AMD EPYC), summing to 29 min.", "r²SCAN+U single point with band energies (20 atoms, 30 k-points, bands at 1 k-point, spin-polarised): 16 s on 4 vCPUs (AMD EPYC).", "HSE06 single point with band energies, 2 runs (20 atoms, 30 k-points, bands at 2 k-points, spin-polarised): 62 s to 2.4 min each on 16 vCPUs.", "PBEsol+U single point, 2 runs (20 atoms, 16 k-points, spin-polarised): 10 to 12 s each on 4 vCPUs (AMD EPYC).", "PBEsol+U search for the lowest filling of the orbitals (20 atoms, 16 k-points, spin-polarised, light settings): 46 s on 4 vCPUs (AMD EPYC).", "HSE06 single point (80 atoms, 6 k-points, spin-polarised, cell with vacuum): 2.9 h on 32 vCPUs (Intel Xeon).", "HSE06 single point, 2 runs (spin-polarised, cell with vacuum): 62 min (60 atoms, 6 k-points) and 1.7 h (40 atoms, 16 k-points) on 16 vCPUs (AMD EPYC).", "Together these used 192 vCPU-hours.", "These runs were for 3 cuts of its faces together."]}}